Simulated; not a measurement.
{"formula": "Y2ZrO5", "space_group": "Pnma", "property": "spin–orbit splittings at the band edges", "method": {"name": "r²SCAN with spin–orbit coupling", "program": "dft", "known_error": "In our tests on 11 semiconductors with no atom heavier than tellurium, r²SCAN's split-off energies were typically 5% under the measured ones (in Carrier and Wei, arXiv:cond-mat/0403409), while its gaps are usually too narrow, and its spin splittings have had only one test against measurement (Sakano et al., arXiv:1205.3005)."}, "notes": ["The bands, and so the gap, were made self-consistent with spin–orbit coupling, with no atom moved.", "The crystal has an inversion, which with time reversal keeps every level twofold, so no band's spins are split.", "The remaining notes are on the crystal's structure and ground state.", "The gap in r²SCAN is typically 20 to 30% too narrow, by our tests."], "values": {"r²SCAN_gap_without_the_coupling_eV": 3.7, "r²SCAN_gap_with_the_coupling_eV": 3.69, "valence_top_at": "Γ", "conduction_bottom_at": "Γ", "valence_spin_splitting_meV": 0, "valence_spin_splitting_coefficient_α_eV_Å": 0, "conduction_spin_splitting_meV": 0, "conduction_spin_splitting_coefficient_α_eV_Å": 0}, "structure": {"cell": {"a": 9.63, "b": 6.559, "c": 5.972}, "sites": [["Y", "8d", 0.1747, 0.0015, 0.0176], ["Zr", "4c", 0.0055, 0.25, 0.5611], ["O", "4c", 0.004, 0.25, 0.9421], ["O", "4c", 0.1843, 0.25, 0.3331], ["O", "4c", 0.2926, 0.25, 0.8117], ["O", "8d", 0.0949, 0.5283, 0.6538]], "relaxed_in": "r²SCAN", "starting_structure": "a calculated one from the Alexandria database"}, "ground_state": {"method": "r²SCAN", "program": "dft", "energy_above_hull_meV_per_atom": 30, "magnetic_order": "none"}, "notes_on_the_results": {"notes": ["Without the coupling, neither edge is a threefold level that lies clear of the other bands, so no split-off energy is given."]}, "run_times": {"this_property": ["r²SCAN+SOC single point with band energies (32 atoms, 24 k-points, with a search for the band edges over many further k-points): 23 s on 16 vCPUs (AMD EPYC)."]}}